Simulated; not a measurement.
{"material": "Fe₃Al with Pt on 2 of 15 Fe sites", "family": "alloyed compounds of solder joints and wire bonds", "design": {"compound": "Fe3Al", "pad_additive": "Pt", "pad_percent": 10, "solder_additive": "none", "solder_percent": 10}, "formula": "Fe13Pt2Al5", "started_from": "a structure of the plain compound from a list of calculated crystals, which a learned potential may have relaxed", "space_group_of_that_start": "Fm-3m", "method": "r²SCAN, at 0 K, with the cell and atoms relaxed and without spin–orbit coupling", "check_against_measurements": {"summary": "For plain compounds the change of volume passed its check against diffraction, where differences between two missed by 1.6 percentage points (root mean square, 106 crystals), or 2.1 for those of Fe and Co (19). So did an additive's effect on it in alloys without Fe or Co, missing by 0.8 in 10 series. The heat was compared with calorimetry on 52 crystals, and on 11 additions, whose effects it missed by 3.7 kJ for each mole of atoms, against a bar of 2.5, and the energy above rivals is unchecked.", "properties": {"change of volume": {"bar": "missed, with an error in an additive's effect of 1.01 percentage points in alloys with Fe or Co, the only ones that missed, against a bar of 1 and 1.7 for predicting no change", "least_change_taken_as_resolved": "2.2 percentage points"}, "heat of reaction": {"bar": "missed, with an error in a change of 11 kJ for each mole of atoms, against a bar of 8 and 27 for predicting no change", "least_change_taken_as_resolved": "11.1 kJ/mol of atoms"}}}, "warnings": "The compound is in the lowest of the ordered structures that were tried, which isn't always the one that is known, and it may form only when hot or under pressure. Most measured compounds of Cu, Ni, Fe and Co give out more heat than is calculated, so a positive heat needn't mean that one doesn't form. The rivals are the elements and a list of binary compounds, calculated in the same way, with no solid solutions or ternary compounds. Phonons aren't tested.", "volume_change_on_forming_from_the_solid_elements_percent": -5.28, "heat_of_formation_kJ_per_mole_of_atoms": -28.21, "energy_above_its_rivals_kJ_per_mole_of_atoms": 3.41, "rivals_lowest_mixture_by_shares_of_the_atoms": {"Fe": 0.35, "Fe3Al": 0.4, "Pt2Al3": 0.25}, "largest_move_of_an_atom_on_relaxing_angstrom": 0.14, "largest_strain_of_the_cells_shape_percent": 2.6, "passes_the_test_of_stability": true, "test_of_stability": "On relaxing, no atom moves by over 0.6 Å and the cell's shape strains by at most 12%. The crystal also lies at most 5 kJ for each mole of atoms above its rivals, or, if the compound without additives already lies above its own rivals, at most 5 kJ more than that.", "volume_cubic_angstrom_per_atom": 12.46, "density_g_per_cm3": 8.336, "structure_before_relaxing": {"cell_angstrom": [[-4.4636, 4.4636, 2.8231], [4.4636, -4.4636, 2.8231], [4.4636, 4.4636, -2.8231]], "symbols": ["Al", "Fe", "Fe", "Fe", "Al", "Fe", "Fe", "Fe", "Al", "Fe", "Fe", "Pt", "Al", "Fe", "Pt", "Fe", "Al", "Fe", "Fe", "Fe"], "fractional_positions": [[0.3, 0.1, 0.4], [-0.0, 0.0, 0.0], [0.65, 0.55, 0.7], [0.35, 0.45, 0.3], [0.1, 0.7, 0.8], [0.8, 0.6, 0.4], [0.45, 0.15, 0.1], [0.15, 0.05, 0.7], [0.7, 0.9, 0.6], [0.4, 0.8, 0.2], [0.05, 0.35, 0.9], [0.75, 0.25, 0.5], [0.9, 0.3, 0.2], [0.6, 0.2, 0.8], [0.25, 0.75, 0.5], [0.95, 0.65, 0.1], [0.5, 0.5, 0.0], [0.2, 0.4, 0.6], [0.85, 0.95, 0.3], [0.55, 0.85, 0.9]]}, "structure_after_relaxing": {"cell_angstrom": [[-4.6794, 4.6794, 2.8452], [4.6794, -4.6794, 2.8452], [4.6794, 4.6794, -2.8452]], "symbols": ["Al", "Fe", "Fe", "Fe", "Al", "Fe", "Fe", "Fe", "Al", "Fe", "Fe", "Pt", "Al", "Fe", "Pt", "Fe", "Al", "Fe", "Fe", "Fe"], "fractional_positions": [[0.29712, 0.1038, 0.40092], [-0.0, -0.0, -0.0], [0.65415, 0.55119, 0.70382], [0.34585, 0.44881, 0.29618], [0.1038, 0.70288, 0.80668], [0.78638, 0.6072, 0.39357], [0.44881, 0.15263, 0.10297], [0.15263, 0.04967, 0.70382], [0.70288, 0.8962, 0.59908], [0.3928, 0.78638, 0.17918], [0.04967, 0.34585, 0.89703], [0.75, 0.25, 0.5], [0.8962, 0.29712, 0.19332], [0.6072, 0.21362, 0.82082], [0.25, 0.75, 0.5], [0.95033, 0.65415, 0.10297], [0.5, 0.5, -0.0], [0.21362, 0.3928, 0.60643], [0.84737, 0.95033, 0.29618], [0.55119, 0.84737, 0.89703]]}, "additives_sites": "One ordered arrangement, the lowest that the learned potential PET-MAD found on relaxing candidates. It also gave the starting volume.", "moments_from_a_parallel_start_bohr_magnetons": [-0.1, 2.68, 2.59, 2.59, -0.1, 2.79, 2.59, 2.59, -0.1, 2.79, 2.59, 0.16, -0.1, 2.79, 0.16, 2.59, -0.12, 2.79, 2.59, 2.59], "unused_percentage": "Where the design's additive is \"none\", nothing is added, and the percentage beside it has no effect.", "run_times": ["search of arrangements with the learned potential PET-MAD (20 atoms): 24 s on 16 vCPUs (Intel Xeon).", "r²SCAN relaxation of the cell, 2 runs (20 atoms): 953 to 998 s each on 16 vCPUs (Intel Xeon).", "r²SCAN relaxation of the cell, 2 runs (20 atoms): 561 to 3,980 s each on 60 vCPUs (AMD EPYC, Intel Xeon)."]}